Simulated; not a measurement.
{"material": "amorphous SiO₂/largely crystalline HfO₂ with an oxide layer of 50% Sr and 50% Ta", "family": "dipole layers between amorphous silica and largely crystalline hafnia", "design": {"dopant": "Ta", "codopant": "Sr", "share": 50}, "added_cations_1e14_per_cm2": {"Sr": 3.63, "Ta": 3.63}, "method": "Learned potentials made this structure. NEP89 quenched the two films, and PET-MAD relaxed them, and then, with every mass set to 25 u, melted the middle of the stack at 5000 K, held it at 3200 K for 4.5 ps, cooled it to 1400 K in 9 ps and then to 100 K, and relaxed it. r²SCAN at 500 eV (PAW, Γ point, dipole correction) then relaxed it for up to 12 steps, towards 0.12 eV/Å. Atoms tagged 0 stayed where the potentials put them, and those tagged 2 moved as one body. The undoped stacks' and crystalline oxides' values were calculated beforehand in the DFT code, with the same PAW files. A threshold shift is the vacuum step of a blank, which is the same stack with a layer of HfO₂, less this stack's.", "check_against_measurements": "This method missed its check: for six elements, differences between mean shifts were 0.32 V off, where 0.25 was allowed and predicting no change gives 0.44. That supports a large change's direction, and not its size. The other quantities are unchecked. Measured with Sr alone, in other stacks: the most negative of five caps of unknown dose (Kirsch et al., Applied Physics Letters, 2008), whose shifts were 0.25 to 0.6 V in size (Sivasubramani et al., VLSI Symposium 2007).", "limits": "There is no silicon channel, gate metal or fixed charge, and the layer was put at the interface by hand. The potentials have no explicit long-range electrostatics. PET-MAD's energies favour large dipoles more than r²SCAN's do, so it probably exaggerates differences between layers. The slab's free faces can set its gap. The melt's height is fixed by an assumed volume for each oxide, which the added thickness mostly repeats.", "note": "This is one small glass. Its step scatters from glass to glass by 0.6 to 1.2 V, depending on the layer, so only the mean of many is a prediction. A state's shares are as the DFT code divides it among the atoms, and another division would give other shares.", "zero_of_the_shifts": "The blank only adds HfO₂ to HfO₂, which should shift nothing, yet its vacuum step lies 0.26 ± 0.05 V from that of the stack with no layer, for an unknown cause. So the zero of these shifts is unsure by about that much, and those from the blank were mostly more negative than the measured ones.", "threshold_shift_of_all_cells_V": {"mean": -0.627, "standard_error": 0.074, "cells": 128, "mean_from_the_stack_with_no_layer": -0.362}, "r2SCAN": {"vacuum_step_hafnia_less_silica_eV": -0.722, "slab_gap_eV": 4.28, "highest_filled_state_shares": {"O": 0.96, "Si": 0.0, "Hf": 0.04, "Ta": 0.0, "Sr": 0.0}, "lowest_empty_state_shares": {"O": 0.41, "Si": 0.0, "Hf": 0.57, "Ta": 0.02, "Sr": 0.0}, "threshold_shift_V": -0.026, "largest_force_left_eV_per_angstrom": 0.542, "dopants": {"Sr": {"effective_coordination_number": 4.65, "oxygen_bond_angstrom": 2.496, "share_of_its_oxygens_on_Si": 0.17, "share_of_its_oxygens_on_Hf": 0.78}, "Ta": {"effective_coordination_number": 5.07, "oxygen_bond_angstrom": 1.946, "share_of_its_oxygens_on_Si": 0.21, "share_of_its_oxygens_on_Hf": 0.58}}, "Si_O_Si_bridges": 44, "oxygens_on_one_Si": 8, "O_O_bonds": 0}, "structure_from_the_learned_potentials": {"cell_angstrom": [10.5, 10.5, 29.0], "elements": "O Si Si O Si Si O O O O O O O O Si Si O Si O O Si O Si O O O O O O O O O Si Si Si Si O Si O O O O O O O O O Si Si Si O O Si O Si Si Si O O Si O Si O O O O O O O O Si O O O O Hf O Hf Hf O O Hf O O Hf O O O O O O O O O Hf O O O O Hf Hf O Hf Hf Hf O O Hf O Hf O O Hf Hf Hf O Hf O Hf Hf O Hf O O O O O O O O O O O O Hf O O Hf O O Hf Hf O O O O Ta O Ta O O Ta O Sr O Sr O Ta O O O O Sr O O Sr", "tags": "0011110101001001111010101000011110000011100111111000010001011110000010012121122121112112222211121212122112222122222112121111111221211112222112121111111111111111111111", "positions_angstrom": [[3.792, 8.636, 7.557], [7.759, 6.128, 5.824], [9.58, 1.222, 9.341], [3.773, 2.312, 16.343], [10.313, 8.832, 8.734], [1.229, 10.227, 10.78], [2.529, 9.743, 5.627], [4.37, 4.927, 9.751], [0.84, 8.974, 7.431], [9.549, 7.418, 8.779], [9.82, 1.981, 7.959], [0.315, 0.647, 5.939], [0.741, 8.859, 10.058], [5.934, 2.507, 5.533], [5.158, 8.145, 8.298], [5.937, 9.44, 10.911], [8.637, 3.802, 12.189], [3.138, 1.138, 9.021], [4.516, 3.536, 11.817], [5.305, 6.587, 7.915], [3.933, 0.017, 12.956], [7.894, 6.068, 7.435], [5.378, 3.822, 10.476], [7.062, 10.428, 5.487], [5.93, 2.44, 9.945], [6.581, 5.103, 5.375], [7.075, 1.338, 7.685], [5.059, 8.904, 5.25], [7.426, 7.683, 5.414], [5.071, 8.423, 9.904], [5.225, 10.444, 11.965], [6.578, 10.463, 9.824], [8.27, 3.821, 10.627], [0.003, 4.905, 5.962], [1.467, 10.311, 6.712], [2.9, 5.617, 5.756], [6.392, 8.9, 7.555], [5.436, 4.038, 5.841], [1.941, 3.799, 12.05], [6.883, 8.44, 11.733], [0.361, 1.055, 10.337], [0.161, 3.307, 5.809], [8.515, 2.015, 5.636], [6.782, 4.564, 10.669], [5.616, 7.37, 13.881], [0.804, 9.966, 12.334], [2.989, 2.468, 9.975], [8.745, 5.061, 13.252], [6.09, 1.218, 8.934], [7.073, 1.446, 6.067], [10.377, 5.223, 7.561], [4.625, 1.343, 8.265], [3.629, 8.592, 5.921], [9.033, 4.907, 9.693], [6.535, 8.962, 5.916], [9.963, 1.967, 6.339], [4.356, 5.309, 8.18], [3.269, 9.058, 12.753], [9.2, 5.596, 5.241], [3.056, 2.743, 11.61], [2.743, 10.468, 10.13], [7.04, 7.707, 13.227], [9.306, 10.142, 8.887], [1.372, 5.433, 5.288], [4.016, 4.548, 5.169], [2.956, 5.472, 7.382], [5.168, 4.098, 7.456], [2.117, 0.875, 7.786], [7.784, 6.293, 12.842], [3.246, 7.139, 5.349], [9.157, 5.873, 8.414], [8.563, 2.267, 10.127], [4.468, 7.542, 23.831], [10.068, 7.941, 17.448], [0.971, 10.356, 23.786], [6.147, 2.677, 19.256], [4.56, 3.92, 20.075], [0.97, 3.737, 22.296], [4.471, 8.988, 22.308], [7.15, 0.968, 19.504], [6.222, 5.152, 21.814], [2.692, 3.119, 19.476], [0.428, 6.348, 19.438], [0.612, 3.034, 14.342], [4.47, 3.736, 22.298], [6.761, 2.357, 17.363], [4.448, 9.267, 20.19], [6.222, 10.401, 21.824], [0.969, 5.102, 23.771], [7.968, 10.356, 23.785], [7.972, 5.103, 23.771], [2.72, 5.15, 21.815], [3.142, 10.01, 17.562], [7.844, 6.8, 16.256], [2.899, 10.325, 19.582], [7.968, 2.298, 23.826], [2.12, 6.584, 13.364], [7.968, 7.543, 23.829], [1.225, 1.43, 16.324], [6.219, 6.398, 23.401], [8.225, 0.847, 17.51], [4.468, 2.296, 23.829], [0.97, 8.99, 22.311], [0.366, 3.321, 16.441], [7.711, 4.081, 16.494], [2.721, 2.622, 22.013], [9.72, 7.875, 22.019], [7.97, 8.989, 22.31], [9.719, 10.402, 21.829], [6.54, 5.832, 19.739], [6.219, 7.875, 22.018], [2.719, 10.403, 21.826], [9.719, 6.397, 23.401], [9.718, 1.155, 23.41], [2.72, 6.398, 23.401], [1.0, 9.221, 20.127], [9.715, 4.709, 19.523], [0.97, 2.298, 23.825], [10.164, 0.951, 19.97], [6.219, 1.151, 23.408], [5.929, 4.268, 15.446], [6.363, 9.49, 19.45], [1.573, 1.362, 19.616], [1.941, 3.77, 17.794], [0.906, 3.753, 20.26], [6.446, 4.663, 18.167], [9.531, 10.184, 18.684], [9.719, 2.623, 22.015], [4.474, 10.354, 23.783], [4.163, 0.301, 14.542], [4.471, 5.102, 23.771], [5.895, 7.479, 18.954], [8.423, 6.362, 19.621], [9.488, 2.307, 18.778], [9.814, 8.045, 19.398], [9.721, 5.15, 21.813], [6.218, 2.623, 22.014], [7.968, 3.737, 22.296], [2.72, 7.876, 22.018], [4.13, 1.524, 19.342], [1.495, 8.476, 13.569], [2.72, 1.153, 23.408], [6.753, 9.777, 17.551], [0.97, 7.542, 23.83], [8.963, 10.12, 16.039], [10.284, 5.514, 13.017], [9.006, 8.194, 15.812], [9.526, 4.609, 17.501], [4.157, 4.138, 15.837], [10.429, 7.818, 14.679], [7.903, 8.663, 14.177], [2.869, 0.573, 16.032], [3.064, 1.354, 12.452], [1.608, 6.5, 17.358], [8.521, 4.505, 14.719], [10.058, 0.868, 14.273], [3.366, 4.415, 14.191], [1.342, 4.712, 13.727], [8.048, 8.834, 20.258], [1.083, 5.071, 15.602], [1.831, 9.729, 15.059], [7.759, 3.828, 20.197], [5.617, 7.559, 16.436], [3.872, 5.714, 16.768], [8.998, 2.355, 16.158], [4.233, 6.193, 12.446]]}, "structure_after_r2SCAN": {"cell_angstrom": [10.5, 10.5, 29.0], "elements": "O Si Si O Si Si O O O O O O O O Si Si O Si O O Si O Si O O O O O O O O O Si Si Si Si O Si O O O O O O O O O Si Si Si O O Si O Si Si Si O O Si O Si O O O O O O O O Si O O O O Hf O Hf Hf O O Hf O O Hf O O O O O O O O O Hf O O O O Hf Hf O Hf Hf Hf O O Hf O Hf O O Hf Hf Hf O Hf O Hf Hf O Hf O O O O O O O O O O O O Hf O O Hf O O Hf Hf O O O O Ta O Ta O O Ta O Sr O Sr O Ta O O O O Sr O O Sr", "tags": "0011110101001001111010101000011110000011100111111000010001011110000010012121122121112112222211121212122112222122222112121111111221211112222112121111111111111111111111", "positions_angstrom": [[3.792, 8.636, 7.557], [7.759, 6.128, 5.824], [9.614, 1.222, 9.354], [3.884, 2.533, 15.861], [10.316, 8.824, 8.734], [1.31, 10.194, 10.711], [2.529, 9.743, 5.627], [4.475, 4.967, 9.77], [0.84, 8.974, 7.431], [9.551, 7.414, 8.781], [9.82, 1.981, 7.959], [0.315, 0.647, 5.939], [0.783, 8.832, 10.024], [5.934, 2.507, 5.533], [5.158, 8.145, 8.298], [6.135, 9.495, 10.853], [9.054, 3.927, 12.169], [3.156, 1.12, 9.018], [4.641, 3.391, 11.8], [5.305, 6.587, 7.915], [4.187, -0.034, 13.045], [7.894, 6.068, 7.435], [5.473, 3.887, 10.528], [7.062, 10.428, 5.487], [6.073, 2.69, 9.697], [6.581, 5.103, 5.375], [7.075, 1.338, 7.685], [5.059, 8.904, 5.25], [7.426, 7.683, 5.414], [5.217, 8.454, 9.908], [5.418, 10.393, 11.993], [6.619, 10.617, 9.81], [8.363, 3.827, 10.721], [0.003, 4.905, 5.962], [1.467, 10.311, 6.712], [2.9, 5.617, 5.756], [6.392, 8.9, 7.555], [5.436, 4.038, 5.841], [2.082, 3.683, 12.173], [7.325, 8.651, 11.525], [0.443, 1.025, 10.285], [0.161, 3.307, 5.809], [8.515, 2.015, 5.636], [6.869, 4.504, 11.04], [6.322, 7.885, 13.852], [0.989, 9.964, 12.272], [3.007, 2.4, 10.03], [9.044, 5.231, 13.193], [6.092, 1.324, 8.911], [7.073, 1.446, 6.067], [10.377, 5.223, 7.561], [4.625, 1.343, 8.265], [3.629, 8.592, 5.921], [8.945, 4.887, 9.648], [6.535, 8.962, 5.916], [9.963, 1.967, 6.339], [4.356, 5.309, 8.18], [3.53, 8.99, 12.874], [9.2, 5.596, 5.241], [3.191, 2.644, 11.663], [2.827, 10.404, 10.086], [7.678, 7.964, 13.007], [9.324, 10.142, 8.9], [1.372, 5.433, 5.288], [4.016, 4.548, 5.169], [2.956, 5.472, 7.382], [5.168, 4.098, 7.456], [2.117, 0.875, 7.786], [8.177, 6.462, 12.573], [3.246, 7.139, 5.349], [9.157, 5.873, 8.414], [8.648, 2.266, 10.209], [5.141, 8.081, 23.797], [10.302, 8.426, 17.45], [1.643, 10.895, 23.752], [6.821, 3.144, 19.352], [5.242, 4.385, 20.127], [1.643, 4.276, 22.262], [5.143, 9.527, 22.275], [7.985, 1.456, 19.508], [6.895, 5.69, 21.78], [3.412, 3.577, 19.552], [1.026, 6.849, 19.238], [0.787, 3.282, 14.467], [5.142, 4.275, 22.264], [7.227, 2.739, 17.459], [5.043, 9.74, 20.179], [6.894, 10.94, 21.79], [1.642, 5.641, 23.737], [8.64, 10.895, 23.751], [8.645, 5.642, 23.737], [3.393, 5.689, 21.781], [3.591, 10.372, 17.54], [8.09, 7.327, 16.151], [3.492, 10.805, 19.544], [8.64, 2.837, 23.793], [2.363, 6.694, 13.293], [8.64, 8.082, 23.795], [1.473, 1.627, 16.504], [6.891, 6.937, 23.367], [8.621, 1.163, 17.403], [5.14, 2.835, 23.795], [1.643, 9.529, 22.277], [0.689, 3.482, 16.573], [7.976, 4.444, 16.49], [3.393, 3.16, 21.98], [10.393, 8.414, 21.985], [8.642, 9.528, 22.276], [10.391, 10.941, 21.795], [7.179, 6.367, 19.734], [6.891, 8.414, 21.984], [3.392, 10.942, 21.792], [10.392, 6.936, 23.367], [10.391, 1.694, 23.376], [3.392, 6.937, 23.367], [1.581, 9.769, 20.07], [10.359, 5.169, 19.416], [1.642, 2.837, 23.792], [10.746, 1.436, 19.852], [6.892, 1.69, 23.374], [5.994, 4.512, 15.887], [6.943, 9.99, 19.51], [2.206, 1.857, 19.67], [3.129, 4.182, 17.734], [1.629, 4.359, 20.192], [7.041, 5.106, 18.264], [10.136, 10.746, 18.497], [10.391, 3.162, 21.981], [5.146, 10.893, 23.749], [4.516, 0.2, 14.608], [5.143, 5.641, 23.737], [6.547, 8.007, 18.937], [9.06, 6.843, 19.654], [10.476, 2.989, 18.666], [10.406, 8.522, 19.383], [10.393, 5.689, 21.779], [6.89, 3.162, 21.981], [8.641, 4.276, 22.262], [3.393, 8.415, 21.985], [4.82, 1.957, 19.375], [1.675, 8.574, 13.564], [3.392, 1.692, 23.375], [7.078, 10.347, 17.593], [1.642, 8.081, 23.796], [9.145, 10.406, 15.85], [10.599, 5.662, 13.237], [9.41, 8.495, 15.725], [9.944, 5.076, 17.385], [4.151, 4.634, 15.956], [11.068, 7.78, 15.078], [8.908, 8.738, 13.736], [3.137, 0.842, 15.961], [3.254, 1.261, 12.529], [1.884, 7.082, 16.996], [8.464, 4.806, 14.615], [10.401, 1.135, 14.122], [3.77, 4.664, 14.077], [1.752, 4.81, 13.762], [8.695, 9.37, 20.223], [1.873, 5.036, 15.736], [1.962, 10.118, 14.863], [8.483, 4.283, 20.174], [5.886, 8.296, 16.36], [4.139, 6.524, 16.283], [9.334, 2.716, 16.164], [4.689, 6.567, 12.784]]}, "run_times": ["melt and quench of 2 cells with the learned potential PET-MAD, 64 runs (166 atoms): 3,141 to 6,192 s each on 4 vCPUs (AMD EPYC).", "r²SCAN relaxation, 128 runs (166 atoms): 117 to 1,399 s each on 16 vCPUs (AMD EPYC, Intel Xeon).", "HSE06 single point, 4 runs (166 atoms): 472 to 750 s each on 16 vCPUs (AMD EPYC, Intel Xeon)."]}